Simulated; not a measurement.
{"formula": "YAc3O6", "space_group": "R-3", "property": "relaxed structure and formation energy", "method": {"name": "r²SCAN", "program": "dft", "known_error": "On oxides and halides in our tests, it missed measured formation enthalpies by 0.07 eV per atom and volumes by 1% on average."}, "notes": ["A learned potential took the relaxation's first steps, and DFT finished it. No distortion of lower symmetry was looked for, except any that an order of spins or orbitals brings, so the crystal may be unstable against one.", "The values with spin–orbit coupling rest on a further run, with no atom moved. All the others leave it out.", "The hull is built from a list of measured and predicted phases of these elements, in the same method. Most of those were relaxed by a learned potential and then loosely by DFT, which in a few left the potential's cell as it was.", "In our tests the cohesive energies of 22 transition metals missed by 0.4 eV per atom on average, and a compound carries its elements' errors in proportion.", "A label such as Y1 counts that element's sites, in the structure's order.", "The formation energy is relative to hcp Y (ferromagnetic in r²SCAN, unlike the real metal; the moments lower that metal by about 40 meV per Y atom), fcc Ac and O₂ molecules.", "Actinium has no stable isotope, so this crystal is radioactive.", "The gap in r²SCAN is typically 20 to 30% too narrow, by our tests."], "caution": "Some of these results are doubtful; see the notes after them.", "structure": {"cell": {"a": 10.468, "c": 12.052}, "sites": [["Y", "3a", 0, 0, 0], ["Y", "3b", 0, 0, 0.5], ["Ac", "18f", 0.0392, 0.2663, 0.207], ["O", "18f", 0.0267, 0.1821, 0.8812], ["O", "18f", 0.0309, 0.2081, 0.4069]], "relaxed_in": "r²SCAN", "before_relaxation": {"source": "a calculated one from the Alexandria database", "space_group": "R-3", "cell": {"a": 10.496, "c": 12.139}, "sites": [["Y", "3a", 0, 0, 0], ["Y", "3b", 0, 0, 0.5], ["Ac", "18f", 0.0391, 0.266, 0.2076], ["O", "18f", 0.0267, 0.1824, 0.8804], ["O", "18f", 0.0316, 0.2095, 0.4067]]}}, "values": {"formation_energy_eV_per_atom": -3.651, "energy_above_hull_meV_per_atom": 23, "cohesive_energy_eV_per_atom": 6.82, "band_gap_eV": 3.65, "gap_is_direct": false, "least_direct_gap_eV": 3.71, "density_g_per_cm3": 7.54, "volume_Å3_per_atom": 19.06, "magnetic_order": "none", "formation_energy_with_spin_orbit_eV_per_atom": -3.65, "band_gap_with_spin_orbit_eV": 3.56, "least_direct_gap_with_spin_orbit_eV": 3.61, "dimensions_of_bonding": 3, "is_polar": false, "nearest_neighbours_Å": {"Y–O": 2.29, "Ac–O": 2.48}, "neighbours": {"Y1": "6 O at 2.29 Å [YO₆ octahedron, angles 85 to 95°]", "Y2": "6 O at 2.32 Å [YO₆ octahedron, angles 81 to 99°]", "Ac": "6 O at 2.48 to 2.60 Å", "O1": "1 Y at 2.29 Å and 3 Ac (1 at 2.51 and 2 at 2.54 Å)", "O2": "1 Y at 2.32 Å and 3 Ac (1 at 2.48, 1 at 2.55 and 1 at 2.60 Å)"}, "shortest_distances_of_other_pairs_Å": {"Y–Ac": 3.61, "Ac–Ac": 3.82}, "lowest_mixture_of_other_formulas": [{"formula": "Ac2O3", "space_group": "P-3m1", "share_of_atoms": 0.5, "formation_energy_eV_per_atom": -3.6, "structure_is_from": "the Materials Project"}, {"formula": "YAcO3", "space_group": "Pnma", "share_of_atoms": 0.5, "formation_energy_eV_per_atom": -3.748, "structure_is_by_analogy": true}], "energy_above_that_mixture_meV_per_atom": 23}, "notes_on_the_results": {"notes": ["Through its 6 O, each Y shares edges with 6 Ac, and corners with 6 Ac. Through its 6 O, Ac shares edges with 2 Y and 4 Ac, and corners with 2 Y and 4 Ac (Ac–O–Ac 118 to 125°).", "Learned potentials relaxed some other structures of this formula and put them higher, and DFT didn't calculate them, so one may still be lower. The nearest is in space group Cmc2_1, and is estimated to lie about 35 meV per atom higher.", "The relaxed crystal is itself among the listed phases, one built by analogy.", "No moments survive from a start with parallel spins.", "The band gap is indirect, from a point near k = (0.11, 0.32, 0.22) to Γ. At their nearest, the two edges' k-points lie 0.29 Å⁻¹ apart. The least direct gap lies at Γ. Here k is in the reciprocal axes of the conventional cell."]}, "run_times": {"relaxation_and_ground_state": ["The learned potential PET-MAD, first guess at the structure, which DFT may not use (20 atoms): 7 s on 4 vCPUs (AMD EPYC).", "r²SCAN single point, 2 runs (20 atoms): 16 s (3×3×3 k-mesh) and 73 s (32 k-points, spin-polarised) on 4 vCPUs (Intel Xeon).", "r²SCAN single point (20 atoms, 108 k-points): 15 s on 16 vCPUs (Intel Xeon).", "r²SCAN relaxation (20 atoms, 32 k-points, 6 steps): 48 s on 16 vCPUs (Intel Xeon).", "r²SCAN single point with band energies, 3 runs (20 atoms, 32 k-points): from 5 s (bands at 27 k-points) to 20 s (bands at 30 k-points) on 16 vCPUs, summing to 31 s.", "r²SCAN+SOC single point with band energies (20 atoms, 3×3×3 k-mesh, bands at 10 k-points): 1.7 min on 16 vCPUs (Intel Xeon).", "Together these used 59 vCPU-minutes."]}}